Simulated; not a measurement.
{"formula": "Ba6Bi2SbN", "space_group": "P2_1/c", "property": "Bader charges", "method": {"name": "r²SCAN+rVV10, with Bader's analysis of the density", "program": "our DFT code", "known_error": "In our tests on over 100 crystals, our DFT code's and VASP's mean charges of an element differed by 0.01 e in the median, and by about 0.3 e at most, in perchlorates, where our DFT code's match a calculation with all the electrons."}, "notes": ["A Bader charge is not an oxidation state: in a salt it's usually smaller, and in an alloy it also counts how the atoms share the space.", "Our own script averages the atoms' charges, and gives any maximum of the density on a bond between two like atoms of a non-metal or metalloid to those atoms.", "The values leave out spin–orbit coupling.", "The remaining notes are on the crystal's structure and ground state.", "Without spin–orbit coupling, a narrow gap in r²SCAN+rVV10 of a compound of Sb, Te, Hg or Tl can be too wide as well as too narrow."], "structure": {"cell": {"a": 8.05, "b": 8.669, "c": 14.184, "beta": 124.24}, "sites": [["Ba", "4e", 0.1735, 0.0397, 0.275], ["Ba", "4e", 0.2651, 0.6713, 0.0498], ["Ba", "4e", 0.3906, 0.2153, 0.0563], ["Bi", "4e", 0.2744, 0.0718, 0.7501], ["Sb", "2a", 0, 0, 0], ["N", "2d", 0.5, 0, 0.5]], "relaxed_in": "r²SCAN+rVV10", "starting_structure": "a calculated one from the Alexandria database"}, "values": {"mean_charges_e": {"Ba": 1.24, "Bi": -1.84, "Sb": -1.85, "N": -1.91}, "mean_basin_volumes_Å3": {"Ba": 32.9, "Bi": 66.6, "Sb": 56.2, "N": 22.4}}, "ground_state": {"method": "r²SCAN+rVV10", "program": "our DFT code", "energy_above_hull_meV_per_atom": 126, "magnetic_order": "none"}, "run_times": {"this_property": ["Our DFT code, r²SCAN+rVV10 single point with Bader charges (20 atoms, 60 k-points): 33 s on 16 vCPUs (AMD EPYC)."]}}